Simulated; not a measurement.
{"formula": "LiCuV4O12", "space_group": "C2", "property": "orbital make-up of the electronic states", "method": {"name": "r²SCAN, with Löwdin's projections of the states", "program": "our DFT code", "known_error": "In our tests on 61 crystals, our DFT code and VASP agreed within 0.05 eV on a centre and 1 point on a share nine times in ten, but another choice of orbitals often changes a share by 10 to 60% of itself, and typically moves a centre by 0.1 eV, or by 0.3 for an early metal's d and 0.7 for a metal's p."}, "notes": ["Our DFT code projects the states on free atoms' orbitals, made orthogonal by Löwdin's method, and our own script averages over energy, so counts and shares are approximate.", "A shell's centre is the mean energy of the middle 80% of its filled states, over all its element's atoms, and its marks are the means around their 10% and 90% points. Its count includes its share of the bonds, so a formally empty shell has one too.", "What a shell has below the lowest energy that is counted, as in the 2s bands of N, O and F, is left out, so its count can be short.", "Energies are from the valence-band top, and states are counted down to −12 eV. A shell may have gaps between its marks, so its centre is a mean and needn't be a level. Weight in a distant band can pull a mark far out, and the centre too.", "The shares of the highest filled and the lowest empty state are means over any states that are degenerate with them. Those within 0.3 eV can differ, since a flatter band nearby can outweigh that state.", "The rest of the states lies in shells that aren't named, such as most elements' outer s, or in no orbital, as between the atoms. Most metals' empty p shells aren't projected on, so their neighbours' counts and shares take in part of that weight.", "The remaining notes are on the crystal's structure and ground state.", "r²SCAN can choose the wrong magnetic order, or give one to a crystal that really has none."], "caution": "The crystal's structure or ground state is in some doubt; see the notes after the results.", "values": {"filled_shells": {"Cu 3d": {"electrons_per_atom": 8.8, "centre_eV": -3.6, "lower_mark_eV": -5.4, "upper_mark_eV": -1.3}, "V 3d": {"electrons_per_atom": 2.9, "centre_eV": -3.23, "lower_mark_eV": -4.5, "upper_mark_eV": -1.5}, "O 2p": {"electrons_per_atom": 4.8, "centre_eV": -2.28, "lower_mark_eV": -4.3, "upper_mark_eV": -0.5}}, "shares_within_0.3_eV_of_the_valence_band_top_percent": {"O 2p": 93, "Cu 3d": 4, "V 3d": 2, "the rest": 2}, "shares_within_0.3_eV_of_the_conduction_band_bottom_percent": {"Cu 3d": 44, "O 2p": 36, "V 3d": 14, "the rest": 6}, "shares_of_the_highest_filled_state_percent": {"O 2p": 95, "Cu 3d": 3, "V 3d": 1, "the rest": 2}, "shares_of_the_lowest_empty_state_percent": {"Cu 3d": 45, "O 2p": 31, "V 3d": 18, "the rest": 7}, "other_spins_edge_below_the_valence_band_top_eV": 0.14, "other_spins_edge_above_the_conduction_band_bottom_eV": 2.15, "top_and_bottom_have_opposite_spins": false}, "structure": {"cell": {"a": 9.827, "b": 8.709, "c": 5.803, "beta": 110.37}, "sites": [["Li", "2a", 0, -0.0001, 0], ["Cu", "2b", 0, 0.1694, 0.5], ["V", "4c", 0.2016, 0.4981, 0.4893], ["V", "4c", 0.2107, 0.6807, 1.0049], ["O", "4c", 0.1072, 0.167, 0.8565], ["O", "4c", 0.1171, 0.0017, 0.428], ["O", "4c", 0.133, 0.5818, 0.1972], ["O", "4c", 0.1418, 0.3174, 0.4686], ["O", "4c", 0.1481, 0.605, 0.6998], ["O", "4c", 0.16, 0.8578, 0.9965]], "relaxed_in": "r²SCAN", "starting_structure": "a calculated one from the Materials Project"}, "ground_state": {"method": "r²SCAN", "program": "our DFT code", "energy_above_hull_meV_per_atom": 47, "magnetic_order": "ferromagnetic", "kind_of_order_is_decided_in_this_method": false}, "notes_on_the_results": {"notes": ["The remaining notes are on the crystal's structure and ground state.", "Learned potentials relaxed some other structures of this formula and put them higher, and DFT didn't calculate them, so one may still be lower.", "The magnetic order is undecided, since the lowest states are too close to rank with confidence.", "The gap depends on the order: in r²SCAN and on the same k-points, another state, with opposed spins and no net moment, has a gap that is 0.10 eV wider.", "Without a U, the gap in r²SCAN of a compound with moments on an open d shell can be several times too narrow."]}, "run_times": {"this_property": ["Our DFT code, r²SCAN single point with density of states (18 atoms, 150 k-points, 810-point k-mesh for the density of states, spin-polarised): 3.0 min on 16 vCPUs (Intel Xeon)."]}}